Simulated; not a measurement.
{"formula": "ZrCuIn", "space_group": "P6_3mc", "property": "plasma frequency and Fermi velocity", "method": {"name": "r²SCAN", "program": "The DFT code and BoltzTraP2 26.3.1", "known_error": "In our tests on 28 metals, its plasma frequencies missed the measured ones by 13% in the median and were mostly too high, most of all in the magnets Fe and FeSn, at 1.7 and 2.6 times the measured."}, "notes": ["BoltzTraP2 interpolated the bands from 162 irreducible k-points. The sums over the Fermi surface are at 300 K, without spin–orbit coupling. The plasma frequency is Drude's, unscreened. All electrons are taken to have one mean free path λ, which isn't calculated. Correlations that make electrons heavier are left out."], "values": {"plasma_frequency_eV": 2.27, "rms_fermi_velocity_1e5_m_per_s": 3.77, "resistivity_times_mean_free_path_1e-16_ohm_m2": 39.7, "lowest_plasma_frequency_eV": 1.84, "highest_plasma_frequency_eV": 2.46, "resistivity_times_mean_free_path_along_best_axis_1e-16_ohm_m2": 35.0, "resistivity_times_mean_free_path_along_worst_axis_1e-16_ohm_m2": 54.5}, "structure": {"cell": {"a": 4.411, "c": 6.769}, "sites": [["Zr", "2a", 0, 0, 0], ["Cu", "2b", "1/3", "2/3", 0.173], ["In", "2b", "1/3", "2/3", 0.764]], "relaxed_in": "r²SCAN", "starting_structure": "a calculated one from the Alexandria database"}, "ground_state": {"method": "r²SCAN", "program": "dft", "energy_above_hull_meV_per_atom": 21, "magnetic_order": "none"}, "notes_on_the_results": {"notes": ["The plasma frequency is 2.46 eV in the ab plane and 1.84 along c, with a root mean square of 2.27. On their own k-mesh, these sums have 0.26 states per eV and atom at the Fermi level.", "The resistivity times λ is 35.0 × 10⁻¹⁶ Ω m² in the ab plane and 54.5 along c, with a harmonic mean of 39.7.", "The remaining notes are on the crystal's structure and ground state.", "Another structure of this formula, one built by analogy with a form of ZrAuIn, in space group F-43m, lies 15 meV per atom below the crystal."]}, "run_times": {"this_property": ["r²SCAN single point with band energies, 2 runs (6 atoms, 486 k-points): 13 s (bands at 64 k-points) and 24 s (bands at 162 k-points) on 4 vCPUs.", "r²SCAN single point with band energies (6 atoms, 486 k-points, bands at 320 k-points): 11 s on 16 vCPUs (AMD EPYC).", "BoltzTraP2, band interpolation and Boltzmann transport, 2 runs (6 atoms): 3 s (3 bands, 64 irreducible k-points) and 3 s (5 bands, 162 irreducible k-points) on 4 vCPUs (Intel Xeon).", "Together these used 5.8 vCPU-minutes."]}}